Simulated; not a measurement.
{"formula": "ScCoSi3", "space_group": "Cmmm", "property": "Bader charges", "method": {"name": "r²SCAN, with Bader's analysis of the density", "program": "our DFT code", "known_error": "In our tests on over 100 crystals, our DFT code's and VASP's mean charges of an element differed by 0.01 e in the median, and by about 0.3 e at most, in perchlorates, where our DFT code's match a calculation with all the electrons."}, "notes": ["Sites are numbered by element in the order of the structure's list, and are given only where an element's atoms differ by 0.05 e or more.", "A Bader charge is not an oxidation state: in a salt it's usually smaller, and in an alloy it also counts how the atoms share the space.", "Our own script averages the atoms' charges, and gives any maximum of the density on a bond between two like atoms of a non-metal or metalloid to those atoms.", "Electrons between the atoms, as in an electride, count as an atom's unless the density has a maximum there.", "The remaining notes are on the crystal's structure and ground state.", "r²SCAN puts the magnetic metals Cr, Fe and Co too low in energy beside many of their compounds, so one that has been made can seem unstable, most of all where that element is among its competing phases."], "structure": {"cell": {"a": 3.82, "b": 20.688, "c": 3.808}, "sites": [["Sc", "4i", 0, 0.1687, 0], ["Co", "4j", 0, 0.3886, 0.5], ["Si", "4i", 0, 0.443, 0], ["Si", "4j", 0, 0.0572, 0.5], ["Si", "4j", 0, 0.2839, 0.5]], "relaxed_in": "r²SCAN", "starting_structure": "a calculated one, made by putting other elements into a structure from the Materials Project or the Crystallography Open Database and relaxing it with the learned potential PET-OMat"}, "values": {"mean_charges_e": {"Sc": 1.6, "Co": -1.33, "Si": -0.09}, "charges_of_unlike_sites_e": {"Si1": 0.23, "Si2": 0.2, "Si3": -0.7}, "mean_basin_volumes_Å3": {"Sc": 10.9, "Co": 15.4, "Si": 16.3}}, "ground_state": {"method": "r²SCAN", "program": "our DFT code", "energy_above_hull_meV_per_atom": 19, "magnetic_order": "none"}, "run_times": {"this_property": ["Our DFT code, r²SCAN single point with Bader charges (10 atoms, 640 k-points): 49 s on 4 vCPUs (AMD EPYC)."]}}